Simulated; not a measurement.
{"formula": "CaRhBN", "space_group": "P4/nmm", "property": "relaxed structure and formation energy", "method": {"name": "r²SCAN", "program": "dft", "known_error": "On compounds other than oxides and halides in our tests, it missed measured formation enthalpies by 0.06 eV per atom and volumes by 1.6% on average. Its competing phases and elements may have used any of our builds. Put on one zero, their energies agreed within 0.13 meV per atom in nine of ten, but about one magnetic run in fifty ended in another state."}, "notes": ["A learned potential took the relaxation's first steps, and DFT finished it. No distortion of lower symmetry was looked for, except any that an order of spins or orbitals brings, so the crystal may be unstable against one.", "The hull is built from a list of measured and predicted phases of these elements, in the same method. Most of those were relaxed by a learned potential and then loosely by DFT, which in a few left the potential's cell as it was.", "In our tests the cohesive energies of 22 transition metals missed by 0.4 eV per atom on average, and a compound carries its elements' errors in proportion.", "The states at the Fermi level are averaged over about 0.1 eV.", "The formation energy is relative to fcc Ca, fcc Rh, α-rhombohedral B and N₂ molecules.", "Our list of phases has no other structure of this formula, so none was compared."], "values": {"formation_energy_eV_per_atom": -1.009, "energy_above_hull_meV_per_atom": 14, "cohesive_energy_eV_per_atom": 5.63, "band_gap_eV": 0.0, "states_at_fermi_level_per_eV_per_atom": 0.24, "unenhanced_sommerfeld_coefficient_mJ_per_K2_per_mol_of_atoms": 0.56, "density_g_per_cm3": 5.37, "volume_Å3_per_atom": 12.96, "magnetic_order": "none", "dimensions_of_bonding": 3, "is_polar": false, "nearest_neighbours_Å": {"B–N": 1.38, "Rh–B": 2.25, "Ca–N": 2.39}, "neighbours": {"Ca": "5 N (1 at 2.39 and 4 at 2.59 Å) [CaN₅ square pyramid]", "Rh": "4 B at 2.25 Å and 4 Rh at 2.59 Å [RhB₄ tetrahedron]", "B": "1 N at 1.38 Å and 4 Rh at 2.25 Å", "N": "1 B at 1.38 Å and 5 Ca (1 at 2.39 and 4 at 2.59 Å)"}, "shortest_distances_of_other_pairs_Å": {"Ca–Rh": 3.23, "Ca–Ca": 3.54}, "lowest_mixture_of_other_formulas": [{"formula": "Ca3B2N4", "space_group": "Cmce", "share_of_atoms": 0.562, "formation_energy_eV_per_atom": -1.361, "structure_is_from": "the Materials Project"}, {"formula": "CaRh3B2", "space_group": "P6/mmm", "share_of_atoms": 0.375, "formation_energy_eV_per_atom": -0.687, "structure_is_from": "the Materials Project"}, {"formula": "Rh", "share_of_atoms": 0.062}], "energy_above_that_mixture_meV_per_atom": 14}, "structure": {"origin_choice": 2, "cell": {"a": 3.663, "c": 7.731}, "sites": [["Ca", "2c", 0.25, 0.25, 0.3442], ["Rh", "2a", 0.75, 0.25, 0], ["B", "2c", 0.25, 0.25, 0.832], ["N", "2c", 0.25, 0.25, 0.654]], "relaxed_in": "r²SCAN", "before_relaxation": {"source": "a calculated one from the Alexandria database", "space_group": "P4/nmm", "origin_choice": 2, "cell": {"a": 3.7, "c": 7.763}, "sites": [["Ca", "2c", 0.25, 0.25, 0.3435], ["Rh", "2a", 0.75, 0.25, 0], ["B", "2c", 0.25, 0.25, 0.831], ["N", "2c", 0.25, 0.25, 0.6531]]}}, "notes_on_the_results": {"notes": ["Through its 5 N, Ca shares edges with 8 Ca, and corners with 4 Ca (Ca–N–Ca 179°). That count leaves out Rh and B.", "No lower state came from starting with parallel or opposed spins.", "Its electrons could fill whole bands, but these overlap the next by at least 1.94 eV."]}, "run_times": {"relaxation_and_ground_state": ["The learned potential PET-MAD, first guess at the structure, which DFT may not use (8 atoms): 15 s on 4 vCPUs (AMD EPYC).", "r²SCAN single point, 10 runs: from 6 s (8 atoms, 392 k-points, light settings) to 18 s (8 atoms, 294 k-points, spin-polarised, light settings) on 4 vCPUs (AMD EPYC), summing to 1.9 min.", "r²SCAN single point, 2 runs (16 atoms, spin-polarised, light settings): 6 s (147 k-points) and 8 s (150 k-points) on 16 vCPUs (AMD EPYC).", "r²SCAN relaxation (8 atoms, 384 k-points, 6 steps): 18 s on 4 vCPUs (AMD EPYC).", "r²SCAN single point with band energies (8 atoms, 432 k-points, bands at 205 k-points): 18 s on 4 vCPUs (AMD EPYC).", "Together these used 15 vCPU-minutes."]}}